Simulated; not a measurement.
{"formula": "AgBO2", "space_group": "C2/c", "property": "Seebeck coefficient against doping and temperature", "of": {"carriers": "electrons"}, "method": {"name": "Boltzmann equation at a constant relaxation time, on r²SCAN's bands with spin–orbit coupling and without rVV10", "program": "The DFT code and BoltzTraP2 26.3.1", "known_error": "In our only tests with gaps over 1 eV in r²SCAN, on three oxides and TiCoSb, whose gaps reach 2.2 eV, it fell short of all 14 measured coefficients, typically by a third."}, "notes": ["BoltzTraP2 interpolated the bands from 326 k-points that symmetry leaves distinct, and misses further points near the edges by about 1 meV.", "Each mass is that of one parabolic band with as many electrons and the same conductivity or Seebeck coefficient.", "The values without an axis are for grains of all orientations side by side. In so low a symmetry the axes are the conductivity's principal ones, which are found anew at each doping and temperature.", "While one sign of carrier conducts, the coefficient depends on how the relaxation time changes with energy, and not on its length. The second set of values has scattering in proportion to the density of states, which in doped crystals missed measurements by more, nearly always falling short, and sometimes had the wrong sign.", "The highest power factor is sought among the dopings of 10¹⁷ to 10²¹ per cm³ that give the coefficient the carriers' own sign, and leave the Fermi level within 0.5 eV of the gap.", "Doping only moves the Fermi level in the static crystal's bands, which is crude at 10²¹ per cm³. Phonon drag and polarons are left out, and whether the crystal can be so doped or so heated isn't calculated.", "The remaining notes are on the crystal's structure and ground state.", "r²SCAN+rVV10 puts Cu's and Ag's filled d levels too high, so such a compound's gap is typically 0.8 to 1.5 eV too narrow, and can close."], "caution": "The crystal's structure or ground state is in some doubt; see the notes after the results.", "values": {"net_doping_per_cm3": [1e+18, 1e+19, 1e+20, 1e+21], "seebeck_coefficient_microvolt_per_K": {"300 K": [-471, -276, -109, -28], "600 K": [-564, -366, -181, -56], "900 K": [-619, -421, -230, -82]}, "seebeck_coefficient_with_scattering_by_density_of_states_microvolt_per_K": {"300 K": [-418, -227, -73, -12], "600 K": [-510, -314, -134, -26], "900 K": [-563, -366, -177, -42]}, "seebeck_coefficient_by_axis_microvolt_per_K": {"best conducting": {"300 K": [-471, -276, -109, -27], "600 K": [-563, -366, -181, -54], "900 K": [-618, -421, -229, -79]}, "second": {"300 K": [-471, -277, -109, -29], "600 K": [-564, -368, -182, -57], "900 K": [-620, -423, -232, -84]}, "third": {"300 K": [-469, -275, -107, -30], "600 K": [-562, -365, -180, -60], "900 K": [-619, -421, -231, -89]}}, "conductivity_over_relaxation_time_1e18_per_ohm_m_s": {"300 K": [0.038, 0.38, 3.7, 30], "600 K": [0.036, 0.36, 3.5, 30], "900 K": [0.035, 0.35, 3.4, 29]}, "conductivity_over_relaxation_time_by_axis_1e18_per_ohm_m_s": {"best conducting": {"300 K": [0.068, 0.68, 6.5, 53], "600 K": [0.065, 0.64, 6.3, 52], "900 K": [0.061, 0.61, 6.0, 50]}, "second": {"300 K": [0.031, 0.31, 3.0, 25], "600 K": [0.03, 0.3, 2.9, 25], "900 K": [0.029, 0.28, 2.8, 24]}, "third": {"300 K": [0.016, 0.16, 1.5, 12], "600 K": [0.015, 0.15, 1.4, 12], "900 K": [0.014, 0.14, 1.4, 12]}}, "fermi_level_above_the_conduction_band_bottom_eV": {"300 K": [-0.08, -0.01, 0.08, 0.37], "600 K": [-0.21, -0.09, 0.06, 0.37], "900 K": [-0.37, -0.19, 0.01, 0.35]}, "conductivity_mass_in_electron_masses": {"300 K": [0.73, 0.74, 0.76, 0.94], "600 K": [0.77, 0.78, 0.8, 0.95], "900 K": [0.81, 0.82, 0.83, 0.98]}, "seebeck_mass_in_electron_masses": {"300 K": [0.84, 0.84, 0.86, 0.94], "600 K": [0.86, 0.86, 0.87, 0.95], "900 K": [0.88, 0.88, 0.89, 0.95]}, "highest_power_factor_over_relaxation_time_1e10_W_per_m_K2_s": {"300 K": 4.4, "600 K": 12, "900 K": 22}, "doping_at_that_power_factor_per_cm3": {"300 K": 7e+19, "600 K": 2e+20, "900 K": 4e+20}, "seebeck_coefficient_at_that_power_factor_microvolt_per_K": {"300 K": -130, "600 K": -136, "900 K": -136}, "gap_of_these_bands_eV": 2.0}, "structure": {"cell": {"a": 6.25, "b": 8.13, "c": 4.022, "beta": 110.76}, "sites": [["Ag", "4e", 0, 0.1245, 0.25], ["B", "4e", 0, 0.5022, 0.25], ["O", "8f", 0.1294, 0.4054, 0.5698]], "relaxed_in": "r²SCAN+rVV10", "starting_structure": "a calculated one from the Alexandria database"}, "ground_state": {"method": "r²SCAN+rVV10", "program": "dft", "energy_above_hull_meV_per_atom": 87, "magnetic_order": "none"}, "notes_on_the_results": {"notes": ["The bands have a gap of 2.00 eV, against a gap of 2.01 eV without spin–orbit coupling.", "Within 0.3 eV of their bottom, the conduction bands have minima at Γ (one valley).", "The remaining notes are on the crystal's structure and ground state.", "Another structure of this formula, one from the Materials Project in space group Pbcn, lies 85 meV per atom below the crystal."]}, "run_times": {"this_property": ["r²SCAN single point, 2 runs (8 atoms): 8 s (96 k-points) and 12 s (441 k-points) on 4 vCPUs (AMD EPYC).", "r²SCAN single point with band energies, 3 runs (8 atoms, 96 k-points): from 7 s (bands at 10 k-points) to 14 s (bands at 173 k-points) on 4 vCPUs (AMD EPYC), summing to 29 s.", "r²SCAN+SOC single point with band energies, 3 runs (8 atoms, 96 k-points): from 8 s (bands at 183 k-points) to 9 s (bands at 128 k-points) on 16 vCPUs, summing to 25 s.", "BoltzTraP2, band interpolation and Boltzmann transport (8 atoms, 4 bands, 326 irreducible k-points): 8 s on 4 vCPUs (AMD EPYC).", "BoltzTraP2, band interpolation and search for valleys (8 atoms, 4 bands, 326 irreducible k-points): 5 s on 4 vCPUs (AMD EPYC).", "Together these used 11 vCPU-minutes."]}}